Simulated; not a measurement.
{"formula": "CaTe2O5", "space_group": "P2_1/c", "property": "dielectric response", "method": {"name": "r²SCAN perturbation theory, at 0 K", "program": "dft", "known_error": "In our tests against measurements, in r²SCAN, electronic permittivities of main-group and closed-shell compounds were typically 4% too high (65 crystals), and static ones under 20 were 4% off (85, mostly measured at room temperature)."}, "notes": ["The indices and the reflectance, at normal incidence, hold well below the gap and above the vibrations, and the polarisability is by Clausius and Mossotti's relation. A single permittivity is a mean over directions, and the single index and the reflectance follow from the mean electronic permittivity. The principal indices are listed lowest first, and the birefringence is their spread.", "Tensors have x along a and y in the plane of a and b, and a Born tensor is that of the atom at its site's listed position, with a row for each direction of the field. An element's sites are numbered in the structure's order.", "The listed frequencies are harmonic, at Γ and transverse, with each degenerate set given once. Stability away from Γ wasn't calculated.", "The values leave out spin–orbit coupling.", "The remaining notes are on the crystal's structure and ground state.", "The gap in r²SCAN is typically 20 to 30% too narrow, by our tests."], "structure": {"cell": {"a": 9.469, "b": 5.735, "c": 11.093, "beta": 114.76}, "sites": [["Ca", "4e", 0.0221, 0.2012, 0.1396], ["Te", "4e", 0.2612, 0.6809, 0.2215], ["Te", "4e", 0.3492, 0.143, 0.4901], ["O", "4e", 0.1171, 0.6428, 0.5866], ["O", "4e", 0.1391, 0.511, 0.2855], ["O", "4e", 0.2043, 0.522, 0.8453], ["O", "4e", 0.2253, 0.0883, 0.5977], ["O", "4e", 0.4779, 0.6066, 0.0909]], "relaxed_in": "r²SCAN", "starting_structure": "a measured one from the Crystallography Open Database"}, "values": {"static_permittivity": 12.6, "electronic_permittivity": 3.55, "ionic_permittivity": 9.04, "refractive_index": 1.88, "principal_refractive_indices": [1.815, 1.848, 1.982], "birefringence": 0.167, "reflectance_below_the_gap": 0.094, "electronic_polarisability_Å3_per_formula_unit": 15.0, "static_permittivity_tensor": [[15.2, 0, -5.3], [0, 9.83, 0], [-5.3, 0, 12.7]], "electronic_permittivity_tensor": [[3.63, 0, -0.25], [0, 3.29, 0], [-0.25, 0, 3.71]], "born_charges_e": [{"site": "Ca", "mean": 2.64, "tensor": [[2.97, 0.18, 0.27], [0.05, 2.47, 0], [0.07, -0.27, 2.48]]}, {"site": "Te1", "mean": 3.54, "tensor": [[2.71, -0.92, -1.11], [-0.26, 3.98, 0.63], [-1.21, 1.51, 3.91]]}, {"site": "Te2", "mean": 3.51, "tensor": [[4.65, -0.34, -0.75], [0.4, 2.18, -0.15], [-0.58, -0.02, 3.71]]}, {"site": "O1", "mean": -1.8, "tensor": [[-1.32, -0.45, -0.32], [-0.56, -1.83, -0.51], [-0.37, -0.18, -2.26]]}, {"site": "O2", "mean": -1.93, "tensor": [[-2.27, -0.25, 0.3], [-0.52, -1.96, 0.11], [0.7, 0.08, -1.58]]}, {"site": "O3", "mean": -1.98, "tensor": [[-1.52, 0.02, -0.25], [-0.23, -1.87, 0.64], [-0.02, 1.4, -2.54]]}, {"site": "O4", "mean": -2.23, "tensor": [[-2.5, -0.93, 1.47], [-0.11, -1.85, 0.82], [1.08, 1.18, -2.34]]}, {"site": "O5", "mean": -1.74, "tensor": [[-2.73, -0.81, 0.39], [0.05, -1.13, -0.14], [0.31, -0.35, -1.38]]}], "infrared_active_frequencies_cm-1": [56, 60, 64, 64, 80, 101, 104, 123, 132, 133, 146, 159, 161, 178, 180, 194, 207, 224, 227, 244, 256, 297, 299, 311, 320, 326, 351, 370, 372, 408, 408, 427, 434, 487, 504, 562, 566, 649, 675, 701, 717, 726, 733, 779, 782], "permittivity_that_each_adds": [0.21, 1.71, 0.09, 0.23, 0.49, 0.09, 0.01, 0.01, 0.22, 0.3, 0.41, 0.21, 0.11, 0.66, 0.05, 0.1, 0.43, 0.02, 0.06, 0.05, 0.81, 0.05, 0.0, 0.49, 0.03, 0.64, 0.23, 0.28, 0.02, 0.02, 0.1, 0.04, 0.16, 0.07, 0.06, 0.0, 0.21, 0.16, 0.04, 0.03, 0.03, 0.06, 0.04, 0.02, 0.01], "other_optical_frequencies_cm-1": [55, 56, 64, 78, 91, 96, 113, 114, 126, 138, 140, 145, 149, 156, 162, 177, 195, 203, 204, 219, 227, 238, 257, 273, 280, 300, 313, 315, 324, 342, 385, 392, 408, 416, 424, 440, 515, 521, 581, 616, 650, 652, 705, 718, 720, 752, 795, 796], "highest_polar_longitudinal_frequency_cm-1": 796}, "measured": ["Measured on CaTe2O5 (phase not stated): static permittivity 19.3 (ceramic, at 10 GHz)."], "ground_state": {"method": "r²SCAN", "program": "dft", "energy_above_hull_meV_per_atom": 0, "magnetic_order": "none"}, "notes_on_the_results": {"notes": ["Of the 9.04 that the ions add to the mean permittivity, 1.71 comes from the vibration at 60 cm⁻¹ (kinetic energy 70% Te, 19% O and 11% Ca) and 0.81 from that at 256 cm⁻¹ (64% Ca, 19% O and 17% Te). The lowest vibration that adds 0.1 or more is at 56 cm⁻¹ (85% Te and 13% O), and adds 0.21. The polar vibrations' mean frequency, weighted by what each adds and taken over inverse squares, is 104 cm⁻¹.", "The lowest optical vibration's kinetic energy is 76% Te, 14% O and 10% Ca, and the highest one's 92% O.", "The structure's symmetry forbids piezoelectricity."]}, "run_times": {"this_property": ["r²SCAN DFPT Γ-point phonons, permittivity and Born charges with their ground state (32 atoms, 16 k-points, further k-points of its own for the field's response): 2.4 min on 16 vCPUs (Intel Xeon)."]}}